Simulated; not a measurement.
{"formula": "Pb5MnSb2O11", "space_group": "Cmcm", "property": "refractive index and optical absorption", "method": {"name": "r²SCAN+U by independent particles, moved to HSE06's gap, without excitons, local fields, phonons or spin–orbit coupling", "program": "dft", "known_error": "We have no test on magnets, and in our tests on 54 other crystals with direct gaps over 1.2 eV, it missed the refractive index measured below the gap by 3% on average."}, "notes": ["In a magnet one shift for all transitions is crude, and those within an ion's own shell, which colour many such crystals, are missing. If p, d or f levels of Pb and Sb form a band edge, spin–orbit coupling mixes them, which can brighten a weak or forbidden transition, though not one that parity forbids, and can shrink the spread between polarisations.", "Spin–orbit coupling, which is left out, narrows the band gap by an estimated 0.09 eV, and may move the onsets by as much.", "The onsets share the error of HSE06's gap. In our tests on 44 magnetic insulators of 3d metals, HSE06 missed the measured gap, mostly an edge of absorption, by 0.7 eV on average, and was usually too wide.", "The remaining notes are on the crystal's structure and ground state.", "In our tests on oxides of divalent Mn or Ni, the gap in r²SCAN with a U was mostly too narrow, by up to 1.8 eV.", "r²SCAN+U can choose the wrong magnetic order, or give one to a crystal that really has none."], "structure": {"cell": {"a": 9.113, "b": 11.569, "c": 10.98}, "sites": [["Pb", "4c", 0, 0.0015, 0.25], ["Pb", "8f", 0, 0.221, 0.0242], ["Pb", "8g", 0.2261, 0.7178, 0.25], ["Mn", "4c", 0, 0.4182, 0.25], ["Sb", "8e", 0.3251, 0, 0], ["O", "4c", 0, 0.201, 0.25], ["O", "8f", 0, 0.4387, 0.6016], ["O", "16h", 0.1611, 0.3622, 0.1081], ["O", "16h", 0.1844, 0.0774, 0.1074]], "relaxed_in": "r²SCAN+U (U = 1.7 eV on Mn)", "starting_structure": "a measured one from the Crystallography Open Database"}, "values": {"refractive_index_at_long_wavelengths": 2.29, "electronic_permittivity": 5.23, "refractive_index_at_589_nm": 2.39, "refractive_index_at_589_nm_by_polarisation": {"along a": 2.36, "along b": 2.41, "along c": 2.4}, "birefringence_at_long_wavelengths": 0.043, "birefringence_at_589_nm": 0.056, "abbe_number": null, "onset_of_direct_absorption_at_1_per_μm_eV": 3.07, "onset_above_band_gap_eV": 0.79, "onset_of_direct_absorption_at_10_per_μm_eV": 3.97, "direct_absorption_at_589_nm_per_μm": 0, "efficiency_of_an_ideal_solar_cell_0.5_μm_thick_by_direct_absorption_percent": 3.4}, "ground_state": {"method": "r²SCAN+U", "program": "dft", "energy_above_hull_meV_per_atom": 0, "magnetic_order": "antiferromagnetic"}, "notes_on_the_results": {"notes": ["Every transition is moved up by 0.70 eV, which makes the least direct gap 2.34 eV, as in HSE06. The band gap in HSE06 is 2.28 eV, and without phonons nothing is absorbed between the two.", "The transition across r²SCAN+U's least direct gap, at Γ, is forbidden or nearly so: its Kane energy 2|p|²/m is under 0.01 eV. The first transition at that point whose mean Kane energy is 1 eV or more lies 0.52 eV higher.", "Direct absorption that is under 1 per μm, but can still matter in a thick piece, begins at the least direct gap of 2.34 eV.", "Some polarisation reaches 1 per μm at 2.87 eV, and at 3.46 eV all of them do, a spread of 0.59 eV. By axis, it is first reached at 3.46 eV along a, 2.87 eV along b and 3.46 eV along c.", "Up to 9 eV, the mean ε₂, smoothed by 0.1 eV, has peaks of 5.2 at 4.8 eV and 7.0 at 6.0 eV.", "The mean index rises by 0.0890 from 656 to 486 nm, for an Abbe number of 15.6, which doesn't count, since the crystal absorbs at or near those wavelengths.", "Sunlight (AM1.5G) offers 9.3 mA/cm² above the band gap of 2.28 eV, of which a film 500 nm thick on a mirror, with no reflection at its front, absorbs 1.9 by direct transitions. With only the radiative loss of a perfect absorber with that gap, a film's efficiency would be 3.4%."]}, "run_times": {"this_property": ["HSE06 single point with band energies (38 atoms, 16 k-points, bands at 3 k-points, spin-polarised): 94 s on 32 vCPUs (AMD EPYC).", "r²SCAN+U single point with independent-particle optics (38 atoms, 72 k-points, 36-point k-mesh for the optics, 311 bands, k·p interpolation between the k-points, spin-polarised): 3.3 min on 16 vCPUs (AMD EPYC).", "r²SCAN+U single point with independent-particle optics (38 atoms, 72 k-points, 1 k-point for the optics, 65 empty bands, spin-polarised): 2.2 min on 16 vCPUs (AMD EPYC).", "Together these used 2.3 vCPU-hours."]}}